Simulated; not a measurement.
{"formula": "Rb2KCrI6", "space_group": "R-3", "property": "electric field gradients and quadrupole couplings", "method": {"name": "r²SCAN+U+rVV10 (U = 1 eV on Cr)", "program": "dft", "known_error": "In our tests on 74 crystals, none a known magnet or with a U, 83 quadrupole couplings lay typically 10% from the measured ones, but small ones can be far off, and in four salts with nearly degenerate d orbitals Fe's Mössbauer splittings were mostly 1.6 to 3 times too large."}, "notes": ["The gradients are for atoms at rest. Vzz is the tensor's principal value of largest size. A coupling is the size of eQVzz/h, for the isotope's tabulated quadrupole moment Q (Stone, IAEA, INDC(NDS)-0833, 2021).", "Spin–orbit coupling is left out, which can move the gradients at and beside I. In our tests it moved some heavy elements' by next to nothing, and Bi's in Bi₂Se₃ by over half.", "The gradients are those of the magnetic state, whose order, uneven filling of the orbitals or slight distortion can give a site a gradient or an asymmetry that the structure's symmetry forbids. Where it makes a site's atoms differ, the largest is given. An NQR line leaves out the hyperfine field of that order, which would split it.", "The remaining notes are on the crystal's structure and ground state.", "In our tests on five chlorides and bromides, the gap in r²SCAN with a U was up to 1.5 eV too narrow.", "With spin–orbit coupling a gap in r²SCAN+U+rVV10 is usually too narrow, so it needn't be nearer the real one than the gap without.", "r²SCAN+U+rVV10 can choose the wrong magnetic order, or give one to a crystal that really has none."], "values": {"sites": {"Rb": {"Vzz_1e21_V_per_m2": 1.77, "asymmetry": 0.0, "isotope": "87Rb", "quadrupole_coupling_size_MHz": 5.7, "highest_NQR_line_MHz": 2.85}, "K": {"Vzz_1e21_V_per_m2": 0.73, "asymmetry": 0.0, "isotope": "39K", "quadrupole_coupling_size_MHz": 1.07, "highest_NQR_line_MHz": 0.535}, "Cr": {"Vzz_1e21_V_per_m2": -0.061, "asymmetry": 0.0, "isotope": "53Cr", "quadrupole_coupling_size_MHz": 0.223, "highest_NQR_line_MHz": 0.111}, "I": {"Vzz_1e21_V_per_m2": 38.9, "asymmetry": 0.08, "Vzz_axis": "towards a neighbouring Cr", "isotope": "127I", "quadrupole_coupling_size_MHz": 648, "highest_NQR_line_MHz": 194}}}, "structure": {"cell": {"a": 8.696, "c": 19.084}, "sites": [["Rb", "6c", 0, 0, 0.2526], ["K", "3a", 0, 0, 0], ["Cr", "3b", 0, 0, 0.5], ["I", "18f", 0.048, 0.4417, 0.2493]], "relaxed_in": "r²SCAN+U+rVV10 (U = 1 eV on Cr)", "starting_structure": "a calculated one from the Alexandria database"}, "ground_state": {"method": "r²SCAN+U+rVV10", "program": "dft", "energy_above_hull_meV_per_atom": 39, "magnetic_order": "ferromagnetic"}, "notes_on_the_results": {"notes": ["Among the atoms of I, Vzz lies along 3 different directions.", "By Löwdin's projections, I's p orbital along the axis of Vzz holds 1.66 electrons, and the two across it 1.93 each on average. These counts move charge from anions to cations, so they compare only between sites with like neighbours, and to about 0.03 electron. In our tests such counts followed large changes of a gradient, but not always those of about 10%.", "The remaining notes are on the crystal's structure and ground state.", "The spins lie 8.1 Å or more apart and hardly couple, so they would be paramagnetic at all but the lowest temperatures."]}, "run_times": {"this_property": ["r²SCAN+U+rVV10 single point with electric field gradients (10 atoms, 256 k-points, spin-polarised): 59 s on 16 vCPUs (Intel Xeon).", "r²SCAN+U+rVV10 single point (10 atoms, 256 k-points, spin-polarised): 69 s on 16 vCPUs (Intel Xeon).", "Together these used 34 vCPU-minutes."]}}